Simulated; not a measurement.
{"formula": "RbTi2Br9", "space_group": "P2/c", "property": "point defect", "of": {"defect": "V on Ti's site"}, "method": {"name": "r²SCAN+rVV10 supercell at one k-point, searched from several starting structures in PBEsol, corrected for its size, and set against HSE06's band edges", "program": "VASP 6.6.1, with our DFT code for the band edges and the permittivity, and pydefect 0.10.1 for the correction", "known_error": "Twenty-nine levels of Ti to Cu, nearly all in tetrahedral semiconductors, were 0.2 eV from measured ones on average, but both in gaps of over 3.5 eV were 0.8 too high; formation energies were 0.5 eV off for Schottky and Frenkel pairs, nearly all in halides, and a like calculation of neutral oxygen vacancies was 0.8 eV off."}, "notes": ["Charges from +1 to −3 were calculated, in a supercell of 48 atoms whose images lie 11.6 Å apart. There, at one mean-value k-point, away from Γ, VASP relaxed 26 defect structures with PBEsol, and then, with r²SCAN+rVV10, the best at each charge that the defect held. A relaxation stops, often at its first step in the second functional, once it is predicted to gain under 4 meV more in the first or 8 meV in the second, and that gain is counted. One that runs out of steps may have up to 50 meV left. The size correction (after Kumagai and Oba) uses a static permittivity of 6.6 to 10.7 by axis.", "Where V has a partly filled d or f shell, its levels are less sure, since r²SCAN misplaces such a shell.", "The remaining notes are on the crystal's structure and ground state.", "The gap of a halide in r²SCAN+rVV10 is typically 25 to 35% too narrow, by our tests."], "caution": "Some of these results are doubtful; see the notes after them.", "values": {"host_band_gap_eV": 2.69, "stable_charges": [1, 0, -1], "transition_levels": [{"charges": "+1/0", "above_valence_band_eV": 0.61, "below_conduction_band_eV": 2.08}, {"charges": "0/-1", "above_valence_band_eV": 1.75, "below_conduction_band_eV": 0.94}], "formation_energy_with_fermi_level_at_valence_band_top_eV": {"+1": 0.59, "0": 1.2, "-1": 2.95}, "formation_energy_with_fermi_level_in_mid_gap_eV": 1.2, "growth_for_these_energies": {"chemical_potentials_from_elements_at_0_K_eV": {"V": -2.05, "Ti": -2.96}, "in_equilibrium_with": ["the phases into which the crystal would decompose, in its place", "solid TiBr₄ (structure by analogy)", "solid TiBr₃ from the Materials Project", "solid TiVBr₆ from OQMD"]}, "unpaired_electrons": {"+1": 0, "0": 1, "-1": 2}, "capture_of_a_carrier": {"charge_before": -1, "captures": "hole", "zero_phonon_line_eV": 1.75, "relaxation_energy_eV": 0.39, "mean_phonon_energy_meV": 26, "huang_rhys_factor": 14.9, "classical_barrier_to_nonradiative_capture_eV": 1.16, "emission_peak_if_radiative_eV": 1.35, "emission_width_at_300_K_eV": 0.35}}, "structure": {"cell": {"a": 9.571, "b": 6.518, "c": 12.564, "beta": 113.09}, "sites": [["Rb", "2e", 0, 0.0856, 0.25], ["Ti", "4g", 0.3233, 0.245, 0.6321], ["Br", "2f", 0.5, 0.4571, 0.25], ["Br", "4g", 0.1067, 0.3985, 0.6534], ["Br", "4g", 0.2036, 0.0782, 0.0553], ["Br", "4g", 0.2944, 0.4022, 0.4541], ["Br", "4g", 0.4112, 0.0904, 0.8443]], "relaxed_in": "r²SCAN+rVV10", "starting_structure": "a guess, made by putting other elements into another crystal's structure, and relaxing or resizing it with learned potentials"}, "ground_state": {"method": "r²SCAN+rVV10", "program": "our DFT code", "energy_above_hull_meV_per_atom": 5, "magnetic_order": "none"}, "notes_on_the_results": {"notes": ["Aligned by the mean electrostatic potential, HSE06's valence-band top lies 0.44 eV below r²SCAN+rVV10's, and its conduction-band bottom 0.43 eV above r²SCAN+rVV10's, whose gap is 1.82 eV with the supercell's settings. Unless it is said below, a deep level stays put while those edges move, so its depth changes by that edge's shift.", "At a charge of +1, it has 6 Br at 2.29 to 2.68 Å, where Ti had 6 Br at 2.38 to 2.66 Å. At a charge of 0, with one unpaired electron and 86% of the atoms' spin on one V, it has 6 Br at 2.34 to 2.63 Å, where Ti had 6 Br at 2.38 to 2.66 Å. At a charge of −1, with two unpaired electrons and 91% of the atoms' spin on one V, it has 6 Br at 2.43 to 2.62 Å, where Ti had 6 Br at 2.38 to 2.66 Å.", "By these energies the crystal can't form from Br₂ at 1000 K and 1 bar (−1.08 eV for Br), so, of the growths that its competing phases allow, the one that needs the least of that gas is taken, whether or not it is the best. These energies put the crystal 5 meV per atom above its competing phases of other formulas, which is within the functional's error, so it is taken as level with them, which narrows the chemical potentials' range or fixes them.", "At a charge of −1 the defect can capture a hole from the valence-band top, which frees 1.75 eV. The atoms then move, by 2.7 amu^½ Å in mass-weighted distance, and give 0.39 eV to phonons, so the emission peaks at 1.35 eV. Of that relaxation, 0.18 eV is the correction for the cell's size, mostly for the ions' polarisation beyond it. The motion and its forces are only those within the cell. By the forces that set off that motion, the phonons' mean energy is 26 meV, and so the Huang–Rhys factor is 15. That makes the band 0.24 eV wide at half its height in the cold, and 0.35 eV at 300 K. The two states' parabolas cross 1.2 eV up, which is the classical barrier to capture without light. Any error in HSE06's gap passes into these energies. Stiff modes rule the phonons' mean energy, so the Huang–Rhys factor is a lower bound. This isn't the light of a transition within V's own d or f shells, which wasn't calculated. The hole is taken from its band's edge, though by this method it first traps itself in this crystal, by 0.25 eV, which would lower the zero-phonon line by as much. In our tests in GaN, this method's emission peaks were 0.15 to 0.9 eV too low.", "Only the nearest neighbours are listed, so longer bonds may be left out. HSE06 often makes so wide a gap too narrow, by a few tenths of an eV or, in the widest, by over 2 eV, so levels may lie further from one edge or both than is given, and one just inside the true gap may be missed. The edges' error also passes into the formation energies of charged states, and of those with a shallow or localised carrier."]}, "run_times": {"this_property": ["Our DFT code, r²SCAN single point (24 atoms, 12 k-points): 10 s on 4 vCPUs (Intel Xeon).", "Our DFT code, r²SCAN single point (24 atoms, 60 k-points): 14 s on 16 vCPUs (Intel Xeon).", "Our DFT code, r²SCAN single point with band energies, 4 runs (24 atoms): from 10 s (45 k-points, bands at 4 k-points) to 16 s (12 k-points, bands at 55 k-points) on 16 vCPUs, summing to 54 s.", "Our DFT code, HSE06 single point with band energies (24 atoms, 12 k-points, bands at 3 k-points): 2.4 min on 32 vCPUs (Intel Xeon).", "Our DFT code, r²SCAN DFPT Γ-point phonons, permittivity and Born charges with their ground state (24 atoms, 24 k-points, further k-points of its own for the field's response): 94 s on 16 vCPUs (AMD EPYC).", "pydefect, finite-size charge corrections, 26 runs: 2 to 4 s each on 4 vCPUs, summing to 64 s.", "Its runs, timed or not, include those on the perfect crystal, and any on an element, but not those behind its hull of competing phases."]}}